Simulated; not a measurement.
{"formula": "Cu(H2PO2)2", "space_group": "P2_1/c", "property": "Bader charges", "method": {"name": "r²SCAN+rVV10, with Bader's analysis of the density", "program": "our DFT code", "known_error": "In our tests on over 100 crystals, our DFT code's and VASP's mean charges of an element differed by 0.01 e in the median, and by about 0.3 e at most, in perchlorates, where our DFT code's match a calculation with all the electrons."}, "notes": ["A Bader charge is not an oxidation state: in a salt it's usually smaller, and in an alloy it also counts how the atoms share the space.", "Our own script averages the atoms' charges, and gives any maximum of the density on a bond between two like atoms of a non-metal or metalloid to those atoms.", "The remaining notes are on the crystal's structure and ground state.", "r²SCAN binds monovalent Cu in oxides too weakly against divalent Cu and the metal, by about 0.1 eV for each Cu atom in our test against measurement. So it makes Cu₂O unstable against CuO and Cu, though the real one is stable.", "Without a U, the gap in r²SCAN+rVV10 of a compound with moments on an open d shell can be several times too narrow.", "r²SCAN+rVV10 can choose the wrong magnetic order, or give one to a crystal that really has none."], "caution": "The crystal's structure or ground state is in some doubt; see the notes after the results.", "values": {"mean_charges_e": {"Cu": 1.31, "H": -0.56, "P": 3.42, "O": -1.47}, "mean_basin_volumes_Å3": {"Cu": 9.7, "H": 9.0, "P": 4.7, "O": 14.4}}, "structure": {"cell": {"a": 7.049, "b": 5.26, "c": 6.147, "beta": 98.06}, "sites": [["Cu", "2a", 0, 0, 0], ["H", "4e", 0.3037, 0.083, 0.4605], ["H", "4e", 0.4357, 0.5196, 0.2988], ["P", "4e", 0.2655, 0.5442, 0.1506], ["O", "4e", 0.1023, 0.1024, 0.7317], ["O", "4e", 0.238, 0.6736, 0.6033]], "relaxed_in": "r²SCAN+rVV10", "starting_structure": "a measured one from the Crystallography Open Database"}, "ground_state": {"method": "r²SCAN+rVV10", "program": "our DFT code", "energy_above_hull_meV_per_atom": 176, "magnetic_order": "ferromagnetic", "kind_of_order_is_decided_in_this_method": false}, "notes_on_the_results": {"notes": ["The remaining notes are on the crystal's structure and ground state.", "The magnetic order is undecided, since the lowest states are too close to rank with confidence."]}, "run_times": {"this_property": ["Our DFT code, r²SCAN+rVV10 single point with Bader charges (22 atoms, 200 k-points, spin-polarised): 33 s on 16 vCPUs (AMD EPYC)."]}}